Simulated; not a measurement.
{"formula": "NaAc2PaSe6", "space_group": "R3", "property": "Bader charges", "method": {"name": "r²SCAN+rVV10, with Bader's analysis of the density", "program": "our DFT code", "known_error": "In our tests on over 100 crystals, our DFT code's and VASP's mean charges of an element differed by 0.01 e in the median, and by about 0.3 e at most, in perchlorates, where our DFT code's match a calculation with all the electrons."}, "notes": ["A Bader charge is not an oxidation state: in a salt it's usually smaller, and in an alloy it also counts how the atoms share the space.", "Our own script averages the atoms' charges, and gives any maximum of the density on a bond between two like atoms of a non-metal or metalloid to those atoms.", "The values leave out spin–orbit coupling.", "The remaining notes are on the crystal's structure and ground state.", "Few compounds of Pa have been made, so a missing competing phase is likelier than usual.", "The gap in r²SCAN+rVV10 is typically 20 to 30% too narrow, by our tests.", "With spin–orbit coupling a gap in r²SCAN+rVV10 is usually too narrow, so it needn't be nearer the real one than the gap without."], "values": {"mean_charges_e": {"Na": 0.85, "Ac": 2.06, "Pa": 2.19, "Se": -1.19}, "mean_basin_volumes_Å3": {"Na": 9.2, "Ac": 27.7, "Pa": 19.8, "Se": 38.5}}, "structure": {"cell": {"a": 7.578, "c": 19.016}, "sites": [["Na", "3a", 0, 0, 0], ["Ac", "3a", 0, 0, 0.2132], ["Ac", "3a", 0, 0, 0.7228], ["Pa", "3a", 0, 0, 0.5092], ["Se", "9b", 0.0304, 0.7303, 0.5997], ["Se", "9b", 0.0585, 0.3305, 0.0994]], "relaxed_in": "r²SCAN+rVV10", "starting_structure": "a calculated one from the Alexandria database"}, "ground_state": {"method": "r²SCAN+rVV10", "program": "our DFT code", "energy_above_hull_meV_per_atom": 85, "magnetic_order": "none"}, "run_times": {"this_property": ["Our DFT code, r²SCAN+rVV10 single point with Bader charges (10 atoms, 5×5×5 k-mesh): 60 s on 4 vCPUs (Intel Xeon)."]}}